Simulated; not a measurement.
{"formula": "Sc2ZrSnC", "space_group": "P4/mmm", "property": "plasma frequency and Fermi velocity", "method": {"name": "r²SCAN", "program": "The DFT code and BoltzTraP2 26.3.1", "known_error": "In our tests on 28 metals, its plasma frequencies missed the measured ones by 13% in the median and were mostly too high, most of all in the magnets Fe and FeSn, at 1.7 and 2.6 times the measured."}, "notes": ["BoltzTraP2 interpolated the bands from 210 irreducible k-points. The sums over the Fermi surface are at 300 K, without spin–orbit coupling. The plasma frequency is Drude's, unscreened. All electrons are taken to have one mean free path λ, which isn't calculated. Correlations that make electrons heavier are left out."], "structure": {"cell": {"a": 4.516, "c": 4.562}, "sites": [["Sc", "2e", 0, 0.5, 0.5], ["Zr", "1a", 0, 0, 0], ["Sn", "1c", 0.5, 0.5, 0], ["C", "1b", 0, 0, 0.5]], "relaxed_in": "r²SCAN", "starting_structure": "a calculated one from the Alexandria database"}, "values": {"plasma_frequency_eV": 3.57, "rms_fermi_velocity_1e5_m_per_s": 4.18, "resistivity_times_mean_free_path_1e-16_ohm_m2": 16.6, "lowest_plasma_frequency_eV": 3.4, "highest_plasma_frequency_eV": 3.89, "resistivity_times_mean_free_path_along_best_axis_1e-16_ohm_m2": 14.4, "resistivity_times_mean_free_path_along_worst_axis_1e-16_ohm_m2": 18.0}, "ground_state": {"method": "r²SCAN", "program": "dft", "energy_above_hull_meV_per_atom": 57, "magnetic_order": "none"}, "notes_on_the_results": {"notes": ["The plasma frequency is 3.40 eV in the ab plane and 3.89 along c, with a root mean square of 3.57. On their own k-mesh, these sums have 0.52 states per eV and atom at the Fermi level.", "The resistivity times λ is 18.0 × 10⁻¹⁶ Ω m² in the ab plane and 14.4 along c, with a harmonic mean of 16.6."]}, "run_times": {"this_property": ["r²SCAN single point with band energies, 3 runs (5 atoms, 432 k-points): from 10 s (bands at 84 k-points) to 18 s (bands at 320 k-points) on 4 vCPUs (AMD EPYC), summing to 41 s.", "BoltzTraP2, band interpolation and Boltzmann transport, 2 runs (5 atoms, 3 bands): 2 s (84 irreducible k-points) and 2 s (210 irreducible k-points) on 4 vCPUs (Intel Xeon).", "Together these used 3.0 vCPU-minutes."]}}